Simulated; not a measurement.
{"formula": "Ba7In(BO3)6", "space_group": "R-3", "property": "magnetic moments under pressure", "method": {"name": "r²SCAN, from cells of slightly less and more volume with the shape and atoms relaxed, at 0 K", "program": "dft", "known_error": "In our tests of r²SCAN on three strongly magnetic metals, the net moment's fall with pressure was within 12% of the measured one in two of them, but three times too small in YFe₂, and in 29 crystals whose d ln m/d ln V was 1 or more, another meta-GGA found no magnetic order in half, and typically differed by a factor of two in the rest."}, "notes": ["The remaining notes are on the crystal's structure and ground state.", "Without a U, r²SCAN can turn an insulating oxide or halide with moments into a metal.", "r²SCAN can give a metal moments that are too large, or that the real one lacks, and can choose the wrong order."], "caution": "The crystal's structure or ground state is in some doubt; see the notes after the results.", "structure": {"cell": {"a": 13.118, "c": 9.694}, "sites": [["Ba", "3a", 0, 0, 0], ["Ba", "18f", 0.0413, 0.4678, 0.3038], ["In", "3b", 0, 0, 0.5], ["B", "18f", 0.0576, 0.1954, 0.2505], ["O", "18f", 0.0034, 0.2531, 0.1973], ["O", "18f", 0.0387, 0.1593, 0.3881], ["O", "18f", 0.043, 0.867, 0.1714]], "relaxed_in": "r²SCAN", "starting_structure": "a guess, made by putting other elements into another crystal's structure, and relaxing or resizing it with learned potentials"}, "values": {"log_moment_slope_with_log_volume": null, "hydrostatic_bulk_modulus_GPa": 61.9}, "ground_state": {"method": "r²SCAN", "program": "dft", "energy_above_hull_meV_per_atom": 9, "magnetic_order": "ferromagnetic", "kind_of_order_is_decided_in_this_method": false}, "notes_on_the_results": {"notes": ["With 2% less and more volume (steps of 0.02 in ln V), and the shape and atoms relaxed, in the same magnetic order, the pressure changes by +1.31 and −1.17 GPa, which is a bulk modulus of 61.9 GPa. Each 1% of volume changes a by 0.44% and c by 0.11%.", "The moments are too weak for a slope, at 0.037 μB per atom. From the squeezed cell to the stretched one, the integral of the spin density's size is 0.037, 0.037 and 0.037 μB per atom.", "The remaining notes are on the crystal's structure and ground state.", "The magnetic order is undecided, since a rougher run with opposed spins, which are slight within the atomic spheres, ended near or below parallel spins and wasn't followed up.", "The ground state's Fermi level lies less than 0.1 eV below a gap of about 4.5 eV, with 1 hole between them for every 32 atoms. A functional without exact exchange, or a high symmetry, can spread out a carrier that the real crystal traps."]}, "run_times": {"this_property": ["r²SCAN relaxation in a fixed cell, 5 runs (32 atoms, 6×6×6 k-mesh, spin-polarised): from 72 s (2 steps) to 2.3 min (6 steps) on 16 vCPUs (AMD EPYC), summing to 8.2 min."]}}